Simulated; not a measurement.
{"formula": "Ca2AgSi3", "space_group": "Fddd", "property": "optical response and colour of a metal", "method": {"name": "r²SCAN", "program": "dft", "known_error": "In our tests on 21 metals, its reflectance near 633 nm missed the measured one by 4 percentage points in the median, but by 19 to 28 in copper, TiN and AuAl₂, and in an earlier test by 38 in VN."}, "notes": ["The spectrum is that of independent particles, without local fields or spin–orbit coupling. The free electrons' damping isn't calculated, but taken as 0.1 eV. The transitions between bands are smeared by 0.1 eV, and their lifetimes, which would smooth peaks and dips, are left out.", "A reflectance is a flat surface's at normal incidence, and the colour is that of its mirror reflection in daylight. They and ε are means over polarisations. The film is free-standing and has that mean ε, and the sunlight is AM1.5G. The sphere is far smaller than the wavelength, and a value for a range is a mean over photon energy.", "The lowest plasmon is taken as the first energy at which ε₁ rises through zero with an ε₂ under 2, or under 5 if that zero is sharp. The strongest peak of energy loss can lie far higher. Over 8 eV ε₁ often grazes zero, so the plasmon can be many eV wide, and another zero could have counted. Its energy hasn't been tested against measurement."], "structure": {"origin_choice": 2, "cell": {"a": 8.289, "b": 14.36, "c": 17.317}, "sites": [["Ca", "16g", 0.125, 0.125, 0.0006], ["Ca", "16g", 0.125, 0.125, 0.5008], ["Ag", "16f", 0.125, 0.2918, 0.125], ["Si", "16f", 0.125, 0.4625, 0.125], ["Si", "32h", 0.1179, 0.2937, 0.8761]], "relaxed_in": "r²SCAN", "starting_structure": "a guess, made by putting other elements into another crystal's structure, and relaxing or resizing it with learned potentials"}, "values": {"unscreened_plasma_energy_of_free_electrons_eV": 1.65, "least_unscreened_plasma_energy_over_polarisations_eV": 1.25, "polarisation_of_plasmon_and_onset": "along b", "lowest_plasmon_eV": 13.45, "interband_onset_eV": null, "reflectance_percent": {"450 nm": 46, "550 nm": 42, "633 nm": 39, "650 nm": 38}, "permittivity_at_633_nm": {"ε1": 14, "ε2": 11}, "interband_ε2": {"0.5 eV": 20, "0.75 eV": 17, "1 eV": 14, "1.25 eV": 12, "1.5 eV": 8.8, "2 eV": 12, "3 eV": 15, "5 eV": 7.0}, "colour_CIELAB": {"L*": 71, "a*": -1, "b*": -4, "C*": 4}, "sunlight_absorbed_by_an_opaque_piece_percent": 58, "daylight_through_a_10_nm_film_percent": 27, "width_of_hyperbolic_range_eV": 0.0, "absorption_of_a_small_sphere_in_water_um2_per_um3": {"400 to 700 nm": 9.8, "700 to 1350 nm": 5.8}, "mean_interband_ε2_from_800_to_2500_nm": 14}, "ground_state": {"method": "r²SCAN", "program": "dft", "energy_above_hull_meV_per_atom": 0, "magnetic_order": "none"}, "notes_on_the_results": {"notes": ["The free electrons' plasma energy is 1.65 eV (1.8 along a, 1.8 along b and 1.3 along c). The plasmon is given for light polarised along b, where the crystal conducts best. That polarisation's ε₁ first rises through zero at 0.45 eV, but with an ε₂ of 26 that is too damped to count as a plasmon. The lowest zero that is sharp, or has little loss, is the plasmon at 13.45 eV.", "Up to 8 eV, the mean ε₂ of the transitions between bands has a local peak of 17 at 2.6 eV. For light polarised along b, the ε₂ of the transitions between bands is already over 1 at 0.3 eV, the lowest energy that is looked at, so no onset is given. A clear window, in which it stays under 1 just above the plasmon, is looked for only where the plasmon lies under 5 eV.", "At 633 nm, by axis, ε is 18 + 13i along a, 19 + 14i along b and 5.9 + 6.2i along c. Depending on the polarisation, it reflects 44% along a, 45% along b and 28% along c, a contrast of 17 points.", "Between 0.5 and 5 eV, a small sphere of it in water absorbs with its most prominent peak at 1.48 eV, where its cross-section for each volume is 7.2 μm² per μm³ and ε is 3.0 + 8.3i for the polarisation that absorbs most. By 5 eV that cross-section has risen further, to 72. The sphere's plasmon needs ε₁ near −3.5 and a small ε₂.", "From 3.63 eV to 5.35 eV, ε₁ is negative for one polarisation and positive for another, and that is the widest of several such stretches. But to count as hyperbolic it has to be larger in size than ε₂ in both, and no such range is 0.05 eV wide. Within that stretch it comes nearest at 3.98 eV, where ε is −5.3 + 16i along a, −5.2 + 15i along b and 2.9 + 8.5i along c."]}, "run_times": {"this_property": ["r²SCAN single point with independent-particle optics (24 atoms, 144 k-points, 72-point k-mesh for the optics, 290 bands, k·p interpolation between the k-points): 4.0 min on 16 vCPUs (AMD EPYC)."]}}